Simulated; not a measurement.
{"formula": "Fe4Ni3Pt4", "space_group": "Immm", "property": "magnetic moments under pressure", "method": {"name": "r²SCAN, from cells of slightly less and more volume with the shape and atoms relaxed, at 0 K", "program": "dft", "known_error": "In our tests of r²SCAN on three strongly magnetic metals, the net moment's fall with pressure was within 12% of the measured one in two of them, but three times too small in YFe₂, and in 29 crystals whose d ln m/d ln V was 1 or more, another meta-GGA found no magnetic order in half, and typically differed by a factor of two in the rest."}, "notes": ["The values leave out spin–orbit coupling.", "The remaining notes are on the crystal's structure and ground state.", "r²SCAN puts the magnetic metals Cr, Fe and Co too low in energy beside many of their compounds, so one that has been made can seem unstable, most of all where that element is among its competing phases.", "r²SCAN can give a metal moments that are too large, or that the real one lacks, and can choose the wrong order."], "structure": {"cell": {"a": 2.72, "b": 3.531, "c": 29.827}, "sites": [["Fe", "4i", 0, 0, 0.093], ["Fe", "4i", 0, 0, 0.2738], ["Ni", "2a", 0, 0, 0], ["Ni", "4i", 0, 0, 0.3663], ["Pt", "4i", 0, 0, 0.1811], ["Pt", "4i", 0, 0, 0.4538]], "relaxed_in": "r²SCAN", "starting_structure": "a calculated one from the Alexandria database"}, "values": {"log_moment_slope_with_log_volume": 0.45, "hydrostatic_bulk_modulus_GPa": 212}, "ground_state": {"method": "r²SCAN", "program": "dft", "energy_above_hull_meV_per_atom": 67, "magnetic_order": "ferromagnetic"}, "notes_on_the_results": {"notes": ["With 2% less and more volume (steps of 0.02 in ln V), and the shape and atoms relaxed, in the same magnetic order, the pressure changes by +4.46 and −4.04 GPa, which is a bulk modulus of 212 GPa. Each 1% of volume changes a by 0.33%, b by 0.33% and c by 0.34%.", "The integral of the spin density's size, which is 1.63 μB per atom, changes by −0.91% when squeezed and by +0.90% when stretched, so d ln m/d ln V is 0.45. The net moment changes by −0.115 and +0.115 μB per formula unit."]}, "run_times": {"this_property": ["r²SCAN relaxation in a fixed cell, 6 runs (11 atoms, 648 k-points, spin-polarised): from 57 s (2 steps) to 2.2 min (3 steps) on 16 vCPUs (Intel Xeon), summing to 9.0 min."]}}